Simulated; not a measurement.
{"formula": "CoRuIr6", "space_group": "P4/mmm", "property": "Mössbauer parameters", "of": {"nucleus": "193Ir"}, "method": {"name": "r²SCAN", "program": "dft", "known_error": "These runs use the DFT code's usual PAW data, as the ground state did."}, "notes": ["The hyperfine field rests on the calculated magnetic order, leaves out its orbital and dipolar parts, which can be as large, and isn't given as a value. It has hardly been tested at this nucleus, and may be several times off.", "Spin–orbit coupling is left out, which can move the gradients at and beside Ir. In our tests it moved some heavy elements' by next to nothing, and Bi's in Bi₂Se₃ by over half.", "The gradients are those of the magnetic state, whose order, uneven filling of the orbitals or slight distortion can give a site a gradient or an asymmetry that the structure's symmetry forbids.", "A range runs over a site's atoms, which the magnetic state makes differ.", "The remaining notes are on the crystal's structure and ground state.", "r²SCAN puts the magnetic metals Cr, Fe and Co too low in energy beside many of their compounds, so one that has been made can seem unstable, most of all where that element is among its competing phases.", "r²SCAN can give a metal moments that are too large, or that the real one lacks, and can choose the wrong order."], "caution": "Some of these results are doubtful; see the notes after them.", "structure": {"cell": {"a": 3.808, "c": 7.604}, "sites": [["Co", "1a", 0, 0, 0], ["Ru", "1b", 0, 0, 0.5], ["Ir", "1c", 0.5, 0.5, 0], ["Ir", "1d", 0.5, 0.5, 0.5], ["Ir", "4i", 0, 0.5, 0.2495]], "relaxed_in": "r²SCAN", "starting_structure": "a calculated one from the Alexandria database"}, "values": {"sites": {"Ir1": {"isomer_shift_mm_per_s": 0.33, "quadrupole_splitting_mm_per_s": -1.09, "Vzz_1e21_V_per_m2": -7.04, "asymmetry": 0.03, "Vzz_axis": "along c", "contact_hyperfine_field_T": null}, "Ir2": {"isomer_shift_mm_per_s": 0.51, "quadrupole_splitting_mm_per_s": -0.14, "Vzz_1e21_V_per_m2": -0.93, "asymmetry": 0.26, "Vzz_axis": "along c", "contact_hyperfine_field_T": null}, "Ir3": {"isomer_shift_mm_per_s": 0.41, "quadrupole_splitting_mm_per_s": {"from": -0.78, "to": -0.67}, "Vzz_1e21_V_per_m2": {"from": -5.02, "to": -4.34}, "asymmetry": {"from": 0.12, "to": 0.19}, "Vzz_axis": "at right angles to c", "contact_hyperfine_field_T": null}}, "mean_isomer_shift_mm_per_s": 0.42}, "ground_state": {"method": "r²SCAN", "program": "dft", "energy_above_hull_meV_per_atom": 9, "magnetic_order": "antiferromagnetic"}, "notes_on_the_results": {"notes": ["The parameters are for atoms at rest. Velocities are for the γ ray of 73 keV. The splitting has the sign of eQVzz, for the ground level's tabulated quadrupole moment Q of +751 mb (Stone, IAEA, INDC(NDS)-0833, 2021). A site's number counts its element's sites in the structure's order.", "At Ir1 the calculation gives a contact hyperfine field of zero.", "At Ir2, a coarser mesh of k-points changes the quadrupole splitting by 0.02 mm/s.", "At Ir2 the calculation gives a contact hyperfine field of zero.", "At Ir3 the calculation gives a contact hyperfine field of size 0.0 to 3.0 T.", "By Löwdin's projections in the DFT code, Ir1's d orbitals hold 7.92 electrons, and dxy + dx²−y² − (dxz + dyz)/2 − dz² is +0.07, with z along the axis of Vzz; Ir2's d orbitals hold 7.85 electrons, and dxy + dx²−y² − (dxz + dyz)/2 − dz² is +0.01, with z along the axis of Vzz; Ir3's d orbitals hold 7.88 electrons, and dxy + dx²−y² − (dxz + dyz)/2 − dz² is +0.03, with z along the axis of Vzz. These counts move charge from anions to cations, so they compare only between sites with like neighbours, and to about 0.03 electron. A positive imbalance makes Vzz more positive, but uneven p orbitals, which aren't counted, often outweigh it.", "The isomer shift is against Ir metal, from the density at the nucleus by a straight line that is fitted to the measured shifts of 7 sites. So few sites make the known error itself unsure, and five of them are complex ions, which we calculated in salts of our own choice."]}, "run_times": {"this_property": ["r²SCAN single point with electric field gradients (16 atoms, 882 k-points, spin-polarised): 2.1 min on 16 vCPUs (Intel Xeon).", "r²SCAN single point with electric field gradients on a coarser k-mesh as a check (16 atoms, 400 k-points, spin-polarised): 1.9 min on 16 vCPUs (Intel Xeon).", "r²SCAN single point (16 atoms, 400 k-points, spin-polarised): 49 s on 16 vCPUs (AMD EPYC).", "Together these used 78 vCPU-minutes."]}}